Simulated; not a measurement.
{"formula": "Ca2Mg3Zn4", "space_group": "C2/m", "property": "Bader charges", "method": {"name": "r²SCAN, with Bader's analysis of the density", "program": "our DFT code", "known_error": "In our tests on over 100 crystals, our DFT code's and VASP's mean charges of an element differed by 0.01 e in the median, and by about 0.3 e at most, in perchlorates, where our DFT code's match a calculation with all the electrons."}, "notes": ["Sites are numbered by element in the order of the structure's list, and are given only where an element's atoms differ by 0.05 e or more.", "A Bader charge is not an oxidation state: in a salt it's usually smaller, and in an alloy it also counts how the atoms share the space.", "Our own script averages the atoms' charges, and gives any maximum of the density on a bond between two like atoms of a non-metal or metalloid to those atoms.", "Electrons between the atoms, as in an electride, count as an atom's unless the density has a maximum there."], "structure": {"cell": {"a": 15.922, "b": 4.409, "c": 5.764, "beta": 102.27}, "sites": [["Ca", "4i", 0.3343, 0, 0.9331], ["Mg", "2a", 0, 0, 0], ["Mg", "4i", 0.1059, 0, 0.5569], ["Zn", "4i", 0.2657, 0, 0.3979], ["Zn", "4i", 0.492, 0, 0.7053]], "relaxed_in": "r²SCAN", "starting_structure": "a calculated one from the Alexandria database"}, "values": {"mean_charges_e": {"Ca": 1.29, "Mg": 1.23, "Zn": -1.57}, "charges_of_unlike_sites_e": {"Mg1": 1.11, "Mg2": 1.3, "Zn1": -1.3, "Zn2": -1.84}, "mean_basin_volumes_Å3": {"Ca": 15.8, "Mg": 11.0, "Zn": 33.3}}, "ground_state": {"method": "r²SCAN", "program": "our DFT code", "energy_above_hull_meV_per_atom": 79, "magnetic_order": "none"}, "run_times": {"this_property": ["Our DFT code, r²SCAN single point with Bader charges (9 atoms, 540 k-points): 14 s on 16 vCPUs (Intel Xeon)."]}}